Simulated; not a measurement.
{"formula": "Sr3Ag5In6", "space_group": "Pmmn", "property": "plasma frequency and Fermi velocity", "method": {"name": "r²SCAN", "program": "The DFT code and BoltzTraP2 26.3.1", "known_error": "In our tests on 28 metals, its plasma frequencies missed the measured ones by 13% in the median and were mostly too high, most of all in the magnets Fe and FeSn, at 1.7 and 2.6 times the measured."}, "notes": ["BoltzTraP2 interpolated the bands from 2597 irreducible k-points. The sums over the Fermi surface are at 300 K, without spin–orbit coupling. The plasma frequency is Drude's, unscreened. All electrons are taken to have one mean free path λ, which isn't calculated. Correlations that make electrons heavier are left out."], "structure": {"origin_choice": 2, "cell": {"a": 4.733, "b": 14.148, "c": 10.378}, "sites": [["Sr", "2a", 0.25, 0.25, 0.2349], ["Sr", "4e", 0.25, 0.5521, 0.2578], ["Ag", "2a", 0.25, 0.25, 0.7172], ["Ag", "4e", 0.25, 0.1349, 0.9526], ["Ag", "4e", 0.25, 0.5914, 0.639], ["In", "2b", 0.25, 0.75, 0.0804], ["In", "2b", 0.25, 0.75, 0.4648], ["In", "4e", 0.25, 0.1016, 0.5153], ["In", "4e", 0.25, 0.5709, 0.9145]], "relaxed_in": "r²SCAN", "starting_structure": "a calculated one from the Alexandria database"}, "values": {"plasma_frequency_eV": 3.71, "rms_fermi_velocity_1e5_m_per_s": 5.69, "resistivity_times_mean_free_path_1e-16_ohm_m2": 21.8, "lowest_plasma_frequency_eV": 2.58, "highest_plasma_frequency_eV": 4.52, "resistivity_times_mean_free_path_along_best_axis_1e-16_ohm_m2": 14.9, "resistivity_times_mean_free_path_along_worst_axis_1e-16_ohm_m2": 40.2}, "ground_state": {"method": "r²SCAN", "program": "dft", "energy_above_hull_meV_per_atom": 31, "magnetic_order": "none"}, "notes_on_the_results": {"notes": ["The plasma frequency is 4.52 eV along a, 3.77 along b and 2.58 along c, with a root mean square of 3.71. On their own k-mesh, these sums have 0.40 states per eV and atom at the Fermi level.", "The resistivity times λ is 14.9 × 10⁻¹⁶ Ω m² along a, 21.9 along b and 40.2 along c, with a harmonic mean of 21.8."]}, "run_times": {"this_property": ["r²SCAN single point with band energies, 16 runs (28 atoms, 72 k-points): from 60 s (bands at 30 k-points) to 8.4 min (bands at 320 k-points) on 16 vCPUs, summing to 76 min.", "BoltzTraP2, band interpolation and Boltzmann transport, 6 runs (28 atoms): from 4 s (14 bands, 69 irreducible k-points) to 43 s (15 bands, 2,597 irreducible k-points) on 4 vCPUs, summing to 68 s.", "Together these used 20 vCPU-hours."]}}